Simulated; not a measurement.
{"formula": "Ga4Bi3As", "space_group": "R3m", "property": "electric field gradients and quadrupole couplings", "method": {"name": "r²SCAN+rVV10", "program": "dft", "known_error": "In our tests on 74 crystals, 83 quadrupole couplings of various elements lay typically 10% from the measured ones, and within 25% four times in five, though small ones can be far off."}, "notes": ["The gradients are for atoms at rest. Vzz is the tensor's principal value of largest size. A coupling is the size of eQVzz/h, for the isotope's tabulated quadrupole moment Q (Stone, IAEA, INDC(NDS)-0833, 2021, and for Bi arXiv:2503.19488). A site's number counts its element's sites in the structure's order. The gradients are calculated with harder PAW data than usual, which can change the gradients at elements other than Bi by about a tenth.", "Spin–orbit coupling is left out, which can move the gradients at and beside Bi. In our tests it moved some heavy elements' by next to nothing, and Bi's in Bi₂Se₃ by over half."], "caution": "The crystal's structure or ground state is in some doubt; see the notes after the results.", "structure": {"cell": {"a": 4.352, "c": 42.706}, "sites": [["Ga", "3a", 0, 0, 0], ["Ga", "3a", 0, 0, 0.2465], ["Ga", "3a", 0, 0, 0.4932], ["Ga", "3a", 0, 0, 0.7399], ["Bi", "3a", 0, 0, 0.1827], ["Bi", "3a", 0, 0, 0.4296], ["Bi", "3a", 0, 0, 0.9358], ["As", "3a", 0, 0, 0.6825]], "relaxed_in": "r²SCAN+rVV10", "starting_structure": "a calculated one from the Alexandria database"}, "values": {"sites": {"Ga1": {"Vzz_1e21_V_per_m2": -0.39, "asymmetry": 0.0, "isotope": "69Ga", "quadrupole_coupling_size_MHz": 1.63, "highest_NQR_line_MHz": 0.814}, "Ga2": {"Vzz_1e21_V_per_m2": 1.07, "asymmetry": 0.0, "isotope": "69Ga", "quadrupole_coupling_size_MHz": 4.41, "highest_NQR_line_MHz": 2.21}, "Ga3": {"Vzz_1e21_V_per_m2": 0.42, "asymmetry": 0.0, "isotope": "69Ga", "quadrupole_coupling_size_MHz": 1.75, "highest_NQR_line_MHz": 0.875}, "Ga4": {"Vzz_1e21_V_per_m2": -2.25, "asymmetry": 0.0, "isotope": "69Ga", "quadrupole_coupling_size_MHz": 9.3, "highest_NQR_line_MHz": 4.65}, "Bi1": {"Vzz_1e21_V_per_m2": 6.3, "asymmetry": 0.0, "Vzz_axis": "along c (towards a neighbouring Ga)", "isotope": "209Bi", "quadrupole_coupling_size_MHz": 64.2, "highest_NQR_line_MHz": 10.7}, "Bi2": {"Vzz_1e21_V_per_m2": 7.04, "asymmetry": 0.0, "Vzz_axis": "along c (towards a neighbouring Ga)", "isotope": "209Bi", "quadrupole_coupling_size_MHz": 71.8, "highest_NQR_line_MHz": 12.0}, "Bi3": {"Vzz_1e21_V_per_m2": 3.19, "asymmetry": 0.0, "Vzz_axis": "along c (towards a neighbouring Ga)", "isotope": "209Bi", "quadrupole_coupling_size_MHz": 32.6, "highest_NQR_line_MHz": 5.43}, "As": {"Vzz_1e21_V_per_m2": -6.78, "asymmetry": 0.0, "isotope": "75As", "quadrupole_coupling_size_MHz": 51.0, "highest_NQR_line_MHz": 25.5}}}, "ground_state": {"method": "r²SCAN+rVV10", "program": "dft", "energy_above_hull_meV_per_atom": 57, "magnetic_order": "none"}, "notes_on_the_results": {"notes": ["By Löwdin's projections, Bi1's p orbital along the axis of Vzz holds 1.07 electrons, and the two across it 1.08 each on average; Bi2's p orbital along the axis of Vzz holds 1.07 electrons, and the two across it 1.09 each on average; Bi3's p orbital along the axis of Vzz holds 1.08 electrons, and the two across it 1.08 each on average. These counts move charge from anions to cations, so they compare only between sites with like neighbours, and to about 0.03 electron. In our tests an imbalance of under 0.2 electron followed the gradient poorly.", "At Ga1, Ga2, Ga3, Ga4 and As, a coarser mesh of k-points may change the gradient by up to a quarter, or by 0.04 × 10²¹ V/m² where it is small.", "The remaining notes are on the crystal's structure and ground state.", "The ground state's bands, in r²SCAN+rVV10, touch or overlap only slightly, and that functional can close a real gap."]}, "run_times": {"this_property": ["r²SCAN+rVV10 single point with electric field gradients, 2 runs (8 atoms, 800 eV cutoff): 74 s (968 k-points) and 1.8 min (2,000 k-points) on 16 vCPUs (AMD EPYC).", "r²SCAN+rVV10 single point (8 atoms, 432 k-points): 38 s on 4 vCPUs (AMD EPYC).", "Together these used 51 vCPU-minutes."]}}